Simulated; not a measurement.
{"formula": "ZrSeS", "space_group": "P3m1", "property": "the band gap as a Kohn–Sham gap plus an explicit derivative discontinuity", "method": {"name": "the GLLB-SC potential, starting from the crystal as relaxed in r²SCAN+rVV10", "program": "GPAW 26.7.0", "run_in": "GLLB-SC", "in_general": "Kuisma and colleagues' potential (2010) models exact exchange, and jumps when an electron is added. It runs self-consistently on the ground state's structure, in any antiferromagnetic order, without spin–orbit coupling. Against measured gaps (Tran and Blaha's list, 2017), at measured cells, ours err by 0.35 eV without bias for 29 common s–p semiconductors. They average 0.8 eV too high for 19 wide-gap insulators, and 0.9 too low for four copper(I) compounds. GPAW gives the levels and the discontinuity, and our own scripts find the band edges. Any check in JDFTx uses pseudopotentials from an atomic solver of our own, since it can't read GPAW's files.", "caveats": ["Real crystals have S and Se mixed at random. This is an ordered model, with S on one side of each layer and Se on the other."]}, "values": {"band_gap_in_GLLB-SC_in_eV": 1.5, "excess_of_the_least_direct_gap_over_the_band_gap_in_GLLB-SC_in_eV": 0.73}, "structure": {"cell": {"a": 3.731, "c": 6.029}, "sites": [["Zr", "1a", 0, 0, 0], ["Se", "1b", "1/3", "2/3", 0.2686], ["S", "1c", "2/3", "1/3", 0.7697]], "relaxed_in": "r²SCAN+rVV10", "starting_structure": "a calculated one from the Materials Project"}, "notes_on_the_results": {"notes": ["Band gap in GLLB-SC, by GPAW, on the structure that r²SCAN+rVV10 gave: 1.50 eV, indirect, from Γ to L. The least direct gap is 2.23 eV, at Γ.", "The Kohn–Sham levels lie 1.07 eV apart, and the derivative discontinuity raises the empty ones by 0.43 eV.", "Band gap in r²SCAN+rVV10 itself, by our DFT code in the ground state: 0.91 eV, indirect, from Γ to L."]}, "run_times": {"this_calculation": ["GPAW, GLLB-SC ground state and band-edge search (3 atoms, 288 k-points): 30 s on 16 vCPUs (AMD EPYC)."]}}